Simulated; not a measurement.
{"formula": "YPd2In2", "space_group": "P4/nmm", "property": "electric field gradients and quadrupole couplings", "method": {"name": "r²SCAN", "program": "our DFT code", "known_error": "In our tests on 74 crystals, 83 quadrupole couplings of various elements lay typically 10% from the measured ones, and within 25% four times in five, though small ones can be far off."}, "notes": ["The gradients are for atoms at rest. Vzz is the tensor's principal value of largest size. A coupling is the size of eQVzz/h, for the isotope's tabulated quadrupole moment Q (Stone, IAEA, INDC(NDS)-0833, 2021). A site's number counts its element's sites in the structure's order.", "Spin–orbit coupling is left out, which can move the gradients at and beside In. In our tests it moved some heavy elements' by next to nothing, and Bi's in Bi₂Se₃ by over half."], "caution": "Some of these results are doubtful; see the notes after them.", "values": {"sites": {"Y": {"Vzz_1e21_V_per_m2": 6.0, "asymmetry": 0.0}, "Pd1": {"Vzz_1e21_V_per_m2": 2.77, "asymmetry": 0.0, "isotope": "105Pd", "quadrupole_coupling_size_MHz": 44.2, "highest_NQR_line_MHz": 13.2}, "Pd2": {"Vzz_1e21_V_per_m2": -2.91, "asymmetry": 0.0, "isotope": "105Pd", "quadrupole_coupling_size_MHz": 46.4, "highest_NQR_line_MHz": 13.9}, "In1": {"Vzz_1e21_V_per_m2": -8.59, "asymmetry": 0.0, "Vzz_axis": "along c", "isotope": "115In", "quadrupole_coupling_size_MHz": 160, "highest_NQR_line_MHz": 26.7}, "In2": {"Vzz_1e21_V_per_m2": -11.2, "asymmetry": 0.0, "Vzz_axis": "along c (towards a neighbouring Pd)", "isotope": "115In", "quadrupole_coupling_size_MHz": 209, "highest_NQR_line_MHz": 34.8}}}, "structure": {"origin_choice": 2, "cell": {"a": 4.19, "c": 12.166}, "sites": [["Y", "2c", 0.25, 0.25, 0.267], ["Pd", "2a", 0.75, 0.25, 0], ["Pd", "2c", 0.25, 0.25, 0.6503], ["In", "2b", 0.75, 0.25, 0.5], ["In", "2c", 0.25, 0.25, 0.8654]], "relaxed_in": "r²SCAN", "starting_structure": "a guess, made by putting other elements into a known structure and scaling its cell"}, "ground_state": {"method": "r²SCAN", "program": "our DFT code", "energy_above_hull_meV_per_atom": 111, "magnetic_order": "none"}, "notes_on_the_results": {"notes": ["By Löwdin's projections, In1's p orbital along the axis of Vzz holds 0.92 electrons, and the two across it 0.70 each on average; In2's p orbital along the axis of Vzz holds 0.83 electrons, and the two across it 0.75 each on average. These counts move charge from anions to cations, so they compare only between sites with like neighbours, and to about 0.03 electron. In our tests such counts followed large changes of a gradient, but not always those of about 10%.", "The gradient at Pd1 and Pd2 is what is left of large parts that cancel. In our repeats of gradients over 0.3 × 10²¹ V/m² that passed our other checks, our DFT code's and VASP's sizes differed by over a quarter at 3 of 36 sites of Pd and 12 of 55 of Pt.", "At Y, Pd1 and Pd2, a coarser mesh of k-points may change the gradient by up to a quarter, or by 0.04 × 10²¹ V/m² where it is small.", "The remaining notes are on the crystal's structure and ground state.", "The crystal's relaxation moved far from the starting structure.", "Another structure of this formula, one from Alexandria in space group P2_1/m, lies 77 meV per atom below the crystal."]}, "run_times": {"this_property": ["Our DFT code, r²SCAN single point with electric field gradients (10 atoms, 1,960 k-points): 11 s on 16 vCPUs (AMD EPYC).", "Our DFT code, r²SCAN single point with electric field gradients (10 atoms, 864 k-points): 59 s on 4 vCPUs (Intel Xeon).", "Our DFT code, r²SCAN single point (10 atoms, 392 k-points): 43 s on 4 vCPUs (Intel Xeon).", "Together these used 9.7 vCPU-minutes."]}}